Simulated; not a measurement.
{"formula": "Rb2Ag2MgBr6", "space_group": "C2/m", "property": "band gap", "method": {"name": "HSE06, without phonons or spin–orbit coupling, but for the values that name the coupling", "program": "dft", "known_error": "In our tests on 80 compounds of Cu or Ag, HSE06 missed the measured gap by 0.35 eV on average, and was usually too narrow."}, "values": {"band_gap_eV": 3.22, "gap_type": "direct", "valence_top_at": "Γ", "conduction_bottom_at": "Γ", "least_direct_gap_eV": 3.22, "band_gap_with_spin_orbit_eV": 3.2}, "structure": {"cell": {"a": 14.465, "b": 7.486, "c": 7.367, "beta": 120.96}, "sites": [["Rb", "4i", 0.2486, 0, 0.7004], ["Ag", "4i", 0.4187, 0, 0.2851], ["Mg", "2a", 0, 0, 0], ["Br", "4i", 0.2143, 0, 0.1286], ["Br", "8j", 0.0485, 0.245, 0.2952]], "relaxed_in": "r²SCAN+rVV10", "starting_structure": "a calculated one from the Alexandria database"}, "ground_state": {"method": "r²SCAN+rVV10", "program": "dft", "energy_above_hull_meV_per_atom": 69, "band_gap_eV": 2.54, "magnetic_order": "none"}, "notes_on_the_results": {"notes": ["The gap with spin–orbit coupling is HSE06's, less the 0.02 eV that the coupling takes from the gap in r²SCAN on this structure."]}, "run_times": {"this_property": ["HSE06 single point with band energies (11 atoms, 3×3×3 k-mesh, bands at 5 k-points): 16 s on 16 vCPUs (Intel Xeon).", "r²SCAN single point, 2 runs (11 atoms): 8 s (3×3×3 k-mesh) and 18 s (120 k-points) on 4 vCPUs (Intel Xeon).", "r²SCAN single point with band energies (11 atoms, 3×3×3 k-mesh, bands at 65 k-points): 7 s on 16 vCPUs (Intel Xeon).", "r²SCAN single point with band energies (11 atoms, 3×3×3 k-mesh, bands at 5 k-points): 11 s on 4 vCPUs (Intel Xeon).", "r²SCAN+SOC single point with band energies (11 atoms, 3×3×3 k-mesh, with a search for the band edges over many further k-points): 15 s on 16 vCPUs (Intel Xeon).", "Together these used 13 vCPU-minutes.", "Of these, the runs added for a study of the band edges with spin–orbit coupling (methods run: r²SCAN, r²SCAN+SOC) used 8.3 vCPU-minutes.", "A calculation may also rest on runs that weren't added for it."]}}